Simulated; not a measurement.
{"formula": "Nb5Rh4Pd", "space_group": "P4/mmm", "property": "orbital make-up of the electronic states", "method": {"name": "r²SCAN, with Löwdin's projections of the states", "program": "our DFT code", "known_error": "In our tests on 61 crystals, our DFT code and VASP agreed within 0.05 eV on a centre and 1 point on a share nine times in ten, but another choice of orbitals often changes a share by 10 to 60% of itself, and typically moves a centre by 0.1 eV, or by 0.3 for an early metal's d and 0.7 for a metal's p."}, "notes": ["Our DFT code projects the states on free atoms' orbitals, made orthogonal by Löwdin's method, and our own script averages over energy, so counts and shares are approximate.", "A shell's centre is the mean energy of the middle 80% of its filled states, over all its element's atoms, and its marks are the means around their 10% and 90% points. Its count includes its share of the bonds, so a formally empty shell has one too.", "Energies are from the Fermi level, and states are counted down to −12 eV, or −17 for Nb 4d. A shell may have gaps between its marks, so its centre is a mean and needn't be a level. Weight in a distant band can pull a mark far out, and the centre too.", "Densities of states are of both spins, and are converged to about 5%, except beside narrow peaks and in dips. Those at the Fermi level are averaged over about 0.1 eV, so beside a steep edge they take in its tail.", "The rest of the states lies in shells that aren't named, such as most elements' outer s, or in no orbital, as between the atoms. Most metals' empty p shells aren't projected on, so their neighbours' counts and shares take in part of that weight."], "values": {"filled_shells": {"Nb 4d": {"electrons_per_atom": 4.1, "centre_eV": -2.41, "lower_mark_eV": -4.8, "upper_mark_eV": -0.4}, "Rh 4d": {"electrons_per_atom": 8.2, "centre_eV": -3.0, "lower_mark_eV": -4.7, "upper_mark_eV": -1.1}, "Pd 4d": {"electrons_per_atom": 9.2, "centre_eV": -3.71, "lower_mark_eV": -5.1, "upper_mark_eV": -2.0}}, "states_at_the_fermi_level_per_eV_per_atom": 0.8, "mean_states_per_eV_per_atom_in_ranges_from_the_fermi_level": {"−1.5 to 0 eV": 1.02, "−0.3 to 0 eV": 0.83, "0 to 0.3 eV": 0.78, "0 to 1.5 eV": 0.71}, "shares_at_the_fermi_level_percent": {"Nb 4d": 63, "Rh 4d": 21, "Pd 4d": 3, "the rest": 12}, "states_at_the_fermi_level_per_eV_per_atom_of_its_element": {"Nb 4d": 1.01, "Rh 4d": 0.43, "Pd 4d": 0.25}}, "structure": {"cell": {"a": 2.836, "c": 19.549}, "sites": [["Nb", "1a", 0, 0, 0], ["Nb", "2g", 0, 0, 0.1978], ["Nb", "2g", 0, 0, 0.3949], ["Rh", "2h", 0.5, 0.5, 0.0985], ["Rh", "2h", 0.5, 0.5, 0.2972], ["Pd", "1d", 0.5, 0.5, 0.5]], "relaxed_in": "r²SCAN", "starting_structure": "a calculated one from the Alexandria database"}, "ground_state": {"method": "r²SCAN", "program": "our DFT code", "energy_above_hull_meV_per_atom": 13, "magnetic_order": "none"}, "notes_on_the_results": {"notes": ["Within 1.5 eV of the Fermi level the density of states, per eV and atom and averaged over about 0.1 eV, is highest (1.42) at −0.85 eV. Within 1.5 eV of the Fermi level it is lowest (0.52) at +0.85 eV."]}, "run_times": {"this_property": ["Our DFT code, r²SCAN single point with density of states (10 atoms, 432 k-points, 2,116-point k-mesh for the density of states): 21 s on 16 vCPUs (AMD EPYC)."]}}